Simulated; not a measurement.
{"formula": "TlBr", "space_group": "Pm-3m", "property": "relaxed structure and ground state", "method": {"name": "B3LYP", "program": "dft", "in_general": "The crystal is relaxed with density functional theory in a plane-wave PAW code, using B3LYP, a hybrid functional that was fitted to molecules, with a fifth of exact exchange, with spin. DFT starts from a learned potential's guess (PET-MAD or PET-OMat) where that lies near the starting structure, and from the starting structure too where the guess goes far. A few collinear magnetic orders are tried wherever a moment survives, and the relaxation keeps the starting symmetry unless such an order lowers it. All this is at 0 K, for perfectly ordered crystals, without zero-point energy, spin–orbit coupling, a Hubbard U or long-range dispersion forces. Here r²SCAN relaxes each crystal first and searches its magnetic orders. B3LYP then relaxes it again on a coarser k-mesh, and its energy is corrected to the usual mesh by the change that r²SCAN shows between the two. In HSE06, where we tested it, that leaves an error of about 2 meV per atom in an insulator, and up to 20 in a metal. Where both functionals give a crystal no moments and a gap of over 0.15 eV, and r²SCAN shows that the coarser mesh displaces its structure, that is corrected in the same way.", "caveats": ["Spin–orbit coupling, which is left out, may narrow this gap. In our tests on 202 insulators with thallium, pooled over methods from PBE and r²SCAN to hybrids and G₀W₀, it took 0.15 eV off the gap in the median, and up to 1.0."]}, "values": {"volume_Å3_per_atom": 35.55, "density_g_per_cm3": 6.64, "formation_energy_eV_per_atom": -0.991, "band_gap_eV": 3.34, "least_direct_gap_eV": 3.34, "magnetic_order": "none"}, "structure": {"cell": {"a": 4.143}, "sites": [["Tl", "1a", 0, 0, 0], ["Br", "1b", 0.5, 0.5, 0.5]], "relaxed_in": "B3LYP", "starting_structure": "a measured one from the Crystallography Open Database", "before_relaxation": {"space_group": "Pm-3m", "cell": {"a": 3.98}, "sites": [["Tl", "1a", 0, 0, 0], ["Br", "1b", 0.5, 0.5, 0.5]]}}, "measured": ["Measured at an unlisted temperature: a = 3.980 Å (Wyckoff, Crystal Structures, volume 1, 1963; COD 9008825). The relaxed volume is 12.8% larger."], "notes_on_the_results": {"notes": ["Relaxed TlBr: space group Pm-3m, 2 atoms in the primitive cell, 35.55 Å³ per atom, 6.64 g/cm³", "Neighbours: Tl has 8 Br at 3.59 Å [TlBr₈ cube]. Br has 8 Tl at 3.59 Å.", "Formation energy: −0.991 eV per atom, from hcp Tl (space group P6_3/mmc) and solid Br₂ (space group Cmce).", "Magnetism: no moments.", "r²SCAN had relaxed the crystal to 31.92 Å³ per atom.", "Band gap (B3LYP): 3.34 eV, direct, at X. Spin–orbit coupling, which is left out, may narrow this gap. In our tests on 202 insulators with thallium, pooled over methods from PBE and r²SCAN to hybrids and G₀W₀, it took 0.15 eV off the gap in the median, and up to 1.0. On this structure r²SCAN's gap is 2.57 eV, and direct."]}, "run_times": {"this_calculation": ["r²SCAN single point, 3 runs (2 atoms): from 1 s (9×9×9 k-mesh) to 2 s (5×5×5 k-mesh) on 4 vCPUs (Intel Xeon), summing to 5 s.", "r²SCAN relaxation, 2 runs (2 atoms, 4 steps): 4 s (686 k-points) and 5 s (128 k-points) on 4 vCPUs (Intel Xeon).", "B3LYP relaxation (2 atoms, 5×5×5 k-mesh, 5 steps): 17 s on 16 vCPUs (Intel Xeon).", "r²SCAN single point with band energies, 2 runs (2 atoms, 128 k-points): 1 s (bands at 49 k-points) and 1 s (bands at 21 k-points) on 4 vCPUs (Intel Xeon 6975P-C).", "B3LYP single point with band energies (2 atoms, 128 k-points, bands at 2 k-points): 6 s on 16 vCPUs (Intel Xeon).", "Together these used 7.2 vCPU-minutes."]}}